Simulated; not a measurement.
{"formula": "Sr3O(OH)4", "space_group": "P-3m1", "property": "spin–orbit splittings at the band edges", "method": {"name": "r²SCAN with spin–orbit coupling", "program": "dft", "known_error": "In our tests on 11 semiconductors with no atom heavier than tellurium, r²SCAN's split-off energies were typically 5% under the measured ones (in Carrier and Wei, arXiv:cond-mat/0403409), while its gaps are usually too narrow, and its spin splittings have had only one test against measurement (Sakano et al., arXiv:1205.3005)."}, "notes": ["The bands, and so the gap, were made self-consistent with spin–orbit coupling, with no atom moved.", "The crystal has an inversion, which with time reversal keeps every level twofold, so no band's spins are split.", "The remaining notes are on the crystal's structure and ground state.", "The gap in r²SCAN+rVV10 is typically 20 to 30% too narrow, by our tests."], "values": {"r²SCAN_gap_without_the_coupling_eV": 4.0, "r²SCAN_gap_with_the_coupling_eV": 3.98, "valence_top_at": "Γ", "conduction_bottom_at": "Γ", "valence_spin_splitting_meV": 0, "valence_spin_splitting_coefficient_α_eV_Å": 0, "conduction_spin_splitting_meV": 0, "conduction_spin_splitting_coefficient_α_eV_Å": 0}, "structure": {"cell": {"a": 3.771, "c": 13.155}, "sites": [["Sr", "1a", 0, 0, 0], ["Sr", "2d", "1/3", "2/3", 0.3889], ["O", "1b", 0, 0, 0.5], ["O", "2d", "1/3", "2/3", 0.0927], ["O", "2d", "1/3", "2/3", 0.7048], ["H", "2d", "1/3", "2/3", 0.1657], ["H", "2d", "1/3", "2/3", 0.7781]], "relaxed_in": "r²SCAN+rVV10", "starting_structure": "a calculated one, made by putting other elements into a structure from the Materials Project or the Crystallography Open Database and relaxing it with the learned potential PET-OMat"}, "ground_state": {"method": "r²SCAN+rVV10", "program": "dft", "energy_above_hull_meV_per_atom": 40, "magnetic_order": "none"}, "notes_on_the_results": {"notes": ["Without the coupling, neither edge is a threefold level that lies clear of the other bands, so no split-off energy is given."]}, "run_times": {"this_property": ["r²SCAN single point, 2 runs (12 atoms): 4 s (72 k-points) and 5 s (300 k-points) on 4 vCPUs.", "r²SCAN single point with band energies, 2 runs (12 atoms, 72 k-points): 4 s (bands at 3 k-points) and 7 s (bands at 60 k-points) on 4 vCPUs (Intel Xeon).", "r²SCAN+SOC single point with band energies (12 atoms, 72 k-points, with a search for the band edges over many further k-points): 3 s on 16 vCPUs (AMD EPYC).", "Together these used 2.1 vCPU-minutes."]}}